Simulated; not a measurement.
{"formula": "Hf3ZrO8", "space_group": "I-42m", "property": "point defect", "of": {"defect": "interstitial Hf"}, "method": {"name": "r²SCAN supercell at one k-point, searched from several starting structures in PBEsol, corrected for its size, and set against HSE06's band edges, with the energies of the states that are stable or nearly so from a larger supercell of 144 atoms", "program": "VASP 6.6.1, with our DFT code for the band edges and the permittivity, and pydefect 0.10.1 for the correction", "known_error": "This sort of defect wasn't checked systematically, but donors' levels deeper than 0.1 eV were 0.4 eV from measured ones on average, and anion vacancies' 0.6 eV; formation energies were 0.5 eV off for Schottky and Frenkel pairs, nearly all in halides, and a like calculation of neutral oxygen vacancies was 0.8 eV off; those tests had no larger supercell."}, "notes": ["Charges from +4 to 0 were calculated, in a supercell of 60 atoms whose images lie 9.6 Å apart. There, at one mean-value k-point, away from Γ, VASP relaxed 19 defect structures with PBEsol, and then, with r²SCAN, the best at each charge that the defect held. A relaxation stops, often at its first step in the second functional, once it is predicted to gain under 4 meV more in the first or 8 meV in the second, and that gain is counted. One that runs out of steps may have up to 50 meV left. The size correction (after Kumagai and Oba) uses a static permittivity of 17 to 129 by axis.", "The remaining notes are on the crystal's structure and ground state.", "The gap in r²SCAN is typically 20 to 30% too narrow, by our tests."], "caution": "Some of these results are doubtful; see the notes after them.", "values": {"host_band_gap_eV": 6.15, "stable_charges": [4, 2, 1, 0], "further_charges_may_be_stable": true, "transition_levels": [{"charges": "+4/+2", "above_valence_band_eV": 4.0, "below_conduction_band_eV": 2.15}, {"charges": "+2/+1", "above_valence_band_eV": 4.58, "below_conduction_band_eV": 1.57}, {"charges": "+1/0", "above_valence_band_eV": 4.61, "below_conduction_band_eV": 1.54}], "formation_energy_with_fermi_level_at_valence_band_top_eV": {"+4": -12.31, "+3": -8.21, "+2": -4.3, "+1": 0.28, "0": 4.89}, "formation_energy_with_fermi_level_in_mid_gap_eV": 0.0, "growth_for_these_energies": {"favours_the_defect": "most", "chemical_potentials_from_elements_at_0_K_eV": {"Hf": -0.57}, "in_equilibrium_with": ["the phases into which the crystal would decompose, in its place", "solid HfO₂ from the Materials Project", "solid ZrO (structure by analogy)"]}, "opposite_growth": {"chemical_potentials_from_elements_at_0_K_eV": {"Hf": -9.21}, "in_equilibrium_with": ["the phases into which the crystal would decompose, in its place", "O₂ gas at 1000 K and 1 bar", "solid ZrO₂ from the Materials Project"], "adds_to_formation_energy_eV": 8.63}, "unpaired_electrons": {"+4": 0, "+2": 0, "+1": 1, "0": 0}, "capture_of_a_carrier": {"charge_before": 2, "captures": "hole", "zero_phonon_line_eV": 3.91, "relaxation_energy_eV": 0.64, "mean_phonon_energy_meV": 63, "huang_rhys_factor": 10.2, "classical_barrier_to_nonradiative_capture_eV": 4.15, "emission_peak_if_radiative_eV": 3.26, "emission_width_at_300_K_eV": 0.52}}, "structure": {"cell": {"a": 5.067, "c": 10.419}, "sites": [["Hf", "2a", 0, 0, 0], ["Hf", "4d", 0, 0.5, 0.25], ["Zr", "2b", 0, 0, 0.5], ["O", "8i", 0.2487, 0.2487, 0.0985], ["O", "8i", 0.2498, 0.2498, 0.3478]], "relaxed_in": "r²SCAN", "starting_structure": "an ordered model of a disordered alloy, made by putting other elements into a structure from the Materials Project or the Crystallography Open Database and relaxing it with the learned potential PET-OMat"}, "ground_state": {"method": "r²SCAN", "program": "our DFT code", "energy_above_hull_meV_per_atom": 43, "magnetic_order": "none"}, "notes_on_the_results": {"notes": ["Aligned by the mean electrostatic potential, HSE06's valence-band top lies 0.68 eV below r²SCAN's, and its conduction-band bottom 0.45 eV above r²SCAN's, whose gap is 5.02 eV with the supercell's settings. These values leave out spin–orbit coupling, which hardly changes the ground state's gap. Unless it is said below, a deep level stays put while those edges move, so its depth changes by that edge's shift.", "With r²SCAN, VASP also relaxed the states that are stable or nearly so in a larger supercell, of 144 atoms whose images lie 11.9 Å apart, and corrected them likewise. That changed their energies by −0.52 eV at +4, −0.06 eV at +3, +0.12 eV at +2, +0.09 eV at +1 and +0.07 eV at 0. The results include those changes, while the structures, the relaxation that follows a capture and any other state's energy are the first cell's. Counting from the valence-band top, the first cell alone gave (+4/+3) at 3.64 eV; (+3/+2) at 3.72 eV; (+2/+1) at 4.61 eV; (+1/0) at 4.63 eV. A still larger cell might move the formation energy by up to as much again, either way.", "The level (+4/+2) takes more than one electron at once, but there the charge +3 lies 0.10 eV higher, so near that a negative U isn't shown.", "At a charge of +4, it has 8 O at 2.05 to 2.34 Å. At a charge of +2, it has 8 O at 2.19 to 2.26 Å. At a charge of +1, with one unpaired electron and 44% of the atoms' spin on one Hf, it has 8 O at 2.19 to 2.30 Å. At a charge of 0, it has 8 O at 2.20 to 2.31 Å.", "These energies put the crystal 43 meV per atom above its competing phases of other formulas, so it is taken as level with them, which narrows the chemical potentials' range or fixes them. From its element at 0 K, whatever else that would form, it costs 0.57 eV less.", "At a charge of +2 the defect can capture a hole from the valence-band top, which frees 3.91 eV. The atoms then move, by 1.4 amu^½ Å in mass-weighted distance, and give 0.64 eV to phonons, so the emission peaks at 3.26 eV. Of that relaxation, 0.32 eV is the correction for the cell's size, mostly for the ions' polarisation beyond it. The motion and its forces are only those within the cell. By the forces that set off that motion, the phonons' mean energy is 63 meV, and so the Huang–Rhys factor is 10. That makes the band 0.47 eV wide at half its height in the cold, and 0.52 eV at 300 K. The two states' parabolas cross 4.2 eV up, which is the classical barrier to capture without light. Any error in HSE06's gap passes into these energies. This capture is at the level (+3/+2), 3.91 eV above the valence-band top and 2.25 eV below the conduction-band bottom. That isn't among the levels above, since the state at a charge of +3 misses being stable by 0.10 eV where it comes nearest. In that state, with one unpaired electron and 45% of the atoms' spin on one Hf, it has 8 O at 2.15 to 2.25 Å. Stiff modes rule the phonons' mean energy, so the Huang–Rhys factor is a lower bound. The hole is taken from its band's edge, though by this method it first traps itself in this crystal, by 0.64 eV, which would lower the zero-phonon line by as much. In our tests in GaN, this method's emission peaks were 0.15 to 0.9 eV too low.", "Where Hf has a partly filled d or f shell, its levels are less sure, since r²SCAN misplaces such a shell. No run was made at a negative charge, since the search stops where PBEsol shows no level of the defect's own for more electrons, so such a state isn't ruled out.", "O₂ is taken as no richer than at 1000 K and 1 bar, and all else is at 0 K. With the Fermi level less than 3.08 eV above the valence-band top its energy is below zero, so it would form until it had pushed the Fermi level back.", "The size correction reaches 1.9 eV in the first supercell, so the energy at a charge of +4 is less sure. The charge +1 is stable by only 0.02 eV, which is within this method's error, so it may not be stable at all. Each charge's spin was chosen in PBEsol, at a k-point that splits degenerate levels, so a higher one may be the true one. Only its likeliest places were calculated, so a lower one may have been missed. Only the nearest neighbours are listed, so longer bonds may be left out. HSE06 often makes so wide a gap too narrow, by a few tenths of an eV or, in the widest, by over 2 eV, so levels may lie further from one edge or both than is given, and one just inside the true gap may be missed. The edges' error also passes into the formation energies of charged states, and of those with a shallow or localised carrier."]}, "run_times": {"this_property": ["Our DFT code, HSE06 single point with band energies (12 atoms, 75 k-points, bands at 6 k-points): 74 s on 16 vCPUs (AMD EPYC).", "Our DFT code, r²SCAN single point with band energies (12 atoms, 147 k-points, bands at 4 k-points): 9 s on 4 vCPUs (AMD EPYC).", "Our DFT code, r²SCAN DFPT Γ-point phonons, permittivity and Born charges with their ground state (12 atoms, 75 k-points, further k-points of its own for the field's response): 20 s on 16 vCPUs (AMD EPYC).", "pydefect, finite-size charge corrections, 25 runs: 2 to 4 s each on 4 vCPUs, summing to 60 s.", "Its runs, timed or not, include those on the perfect crystal, and any on an element, but not those behind its hull of competing phases."]}}